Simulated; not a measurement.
{"formula": "Dy2Pt7In16", "space_group": "Cmmm", "property": "optical response and colour of a metal", "method": {"name": "r²SCAN", "program": "our DFT code", "known_error": "In our tests on 21 metals, its reflectance near 633 nm missed the measured one by 4 percentage points in the median, but by 19 to 28 in copper, TiN and AuAl₂, and in an earlier test by 38 in VN."}, "notes": ["The spectrum is that of independent particles, without local fields or spin–orbit coupling. The free electrons' damping isn't calculated, but taken as 0.1 eV. The transitions between bands are smeared by 0.1 eV, and their lifetimes, which would smooth peaks and dips, are left out.", "A reflectance is a flat surface's at normal incidence, and the colour is that of its mirror reflection in daylight. They and ε are means over polarisations. The film is free-standing and has that mean ε, and the sunlight is AM1.5G. The sphere is far smaller than the wavelength, and a value for a range is a mean over photon energy.", "The 4f electrons of Dy are held in the core, so every transition from or to them is missing.", "The lowest plasmon is taken as the first energy at which ε₁ rises through zero with an ε₂ under 2, or under 5 if that zero is sharp. The strongest peak of energy loss can lie far higher. Over 8 eV ε₁ often grazes zero, so the plasmon can be many eV wide, and another zero could have counted. Its energy hasn't been tested against measurement.", "The remaining notes are on the crystal's structure and ground state.", "Dy is calculated as trivalent, with its 4f electrons held in the core, so their moment and levels are left out. Its PAW file is pslibrary's, regenerated with an added f projector that was set by agreement with VASP.", "The ground state's values with spin–orbit coupling are our DFT code's without it, plus the changes that VASP finds in r²SCAN, since our DFT code can't add it with our PAW files that hold 4f electrons in the core."], "structure": {"cell": {"a": 12.195, "b": 20.173, "c": 4.41}, "sites": [["Dy", "4g", 0.33, 0, 0], ["Pt", "2a", 0, 0, 0], ["Pt", "4i", 0, 0.2245, 0], ["Pt", "8q", 0.2242, 0.3916, 0.5], ["In", "4h", 0.1322, 0, 0.5], ["In", "4j", 0, 0.4273, 0.5], ["In", "8p", 0.1237, 0.3376, 0], ["In", "8p", 0.13, 0.1129, 0], ["In", "8q", 0.1357, 0.2226, 0.5]], "relaxed_in": "r²SCAN", "starting_structure": "a measured one from the Crystallography Open Database"}, "values": {"unscreened_plasma_energy_of_free_electrons_eV": 4.04, "least_unscreened_plasma_energy_over_polarisations_eV": 2.72, "polarisation_of_plasmon_and_onset": "along c", "lowest_plasmon_eV": 12.95, "interband_onset_eV": null, "reflectance_percent": {"450 nm": 58, "550 nm": 59, "633 nm": 57, "650 nm": 56}, "permittivity_at_633_nm": {"ε1": 0.1, "ε2": 23}, "interband_ε2": {"0.5 eV": 93, "0.75 eV": 45, "1 eV": 27, "1.25 eV": 23, "1.5 eV": 21, "2 eV": 24, "3 eV": 13, "5 eV": 5.9}, "colour_CIELAB": {"L*": 81, "a*": -1, "b*": 1, "C*": 2}, "sunlight_absorbed_by_an_opaque_piece_percent": 37, "daylight_through_a_10_nm_film_percent": 20, "width_of_hyperbolic_range_eV": 0.0, "absorption_of_a_small_sphere_in_water_um2_per_um3": {"400 to 700 nm": 15, "700 to 1350 nm": 5.7}, "mean_interband_ε2_from_800_to_2500_nm": 36}, "ground_state": {"method": "r²SCAN", "program": "our DFT code", "energy_above_hull_meV_per_atom": 8, "magnetic_order_without_4f_moments": "none"}, "notes_on_the_results": {"notes": ["The free electrons' plasma energy is 4.04 eV (3.1 along a, 2.7 along b and 5.6 along c). The plasmon is given for light polarised along c, where the crystal conducts best. With the transitions between bands, the lowest plasmon lies at 12.95 eV, where that polarisation's ε₁ rises through zero and ε₂, with the free electrons' part, is 0.80.", "For light polarised along c, the ε₂ of the transitions between bands is already over 1 at 0.3 eV, the lowest energy that is looked at, so no onset is given. A clear window, in which it stays under 1 just above the plasmon, is looked for only where the plasmon lies under 5 eV.", "At 633 nm, by axis, ε is 6.7 + 23i along a, −2.4 + 28i along b and −4.0 + 19i along c. Depending on the polarisation, it reflects 52% along a, 61% along b and 57% along c, a contrast of 8 points by the unrounded values.", "The absorption of a small sphere of it in water has no strong, clear peak between 0.5 and 5 eV, but rises to 88 μm² per μm³ by 5 eV. The sphere's plasmon needs ε₁ near −3.5 and a small ε₂.", "From 1.24 eV to 2.21 eV, ε₁ is negative for one polarisation and positive for another. But to count as hyperbolic it has to be larger in size than ε₂ in both, and no such range is 0.05 eV wide. Within that stretch it comes nearest at 1.80 eV, where ε is 5.3 + 19i along a, −1.3 + 28i along b and −4.8 + 17i along c."]}, "run_times": {"this_property": ["Our DFT code, r²SCAN single point with independent-particle optics (25 atoms, 120 k-points, 60-point k-mesh for the optics, 380 bands, k·p interpolation between the k-points): 94 s on 16 vCPUs (AMD EPYC)."]}}